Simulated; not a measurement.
{"formula": "Hf6Rh5Ir", "space_group": "Immm", "property": "Bader charges", "method": {"name": "r²SCAN, with Bader's analysis of the density", "program": "our DFT code", "known_error": "In our tests on over 100 crystals, our DFT code's and VASP's mean charges of an element differed by 0.01 e in the median, and by about 0.3 e at most, in perchlorates, where our DFT code's match a calculation with all the electrons."}, "notes": ["Sites are numbered by element in the order of the structure's list, and are given only where an element's atoms differ by 0.05 e or more.", "A Bader charge is not an oxidation state: in a salt it's usually smaller, and in an alloy it also counts how the atoms share the space.", "Our own script averages the atoms' charges, and gives any maximum of the density on a bond between two like atoms of a non-metal or metalloid to those atoms.", "Electrons between the atoms, as in an electride, count as an atom's unless the density has a maximum there.", "The values leave out spin–orbit coupling."], "caution": "The crystal's structure or ground state is in some doubt; see the notes after the results.", "structure": {"cell": {"a": 4.581, "b": 6.52, "c": 13.891}, "sites": [["Hf", "4g", 0, 0.2536, 0], ["Hf", "8l", 0, 0.2474, 0.3344], ["Rh", "2b", 0, 0.5, 0.5], ["Rh", "4i", 0, 0, 0.1613], ["Rh", "4j", 0.5, 0, 0.3215], ["Ir", "2c", 0.5, 0.5, 0]], "relaxed_in": "r²SCAN", "starting_structure": "a calculated one from the Alexandria database"}, "values": {"mean_charges_e": {"Hf": 1.64, "Rh": -1.54, "Ir": -2.14}, "charges_of_unlike_sites_e": {"Rh1": -1.47, "Rh2": -1.57, "Rh3": -1.56}, "mean_basin_volumes_Å3": {"Hf": 13.1, "Rh": 20.9, "Ir": 24.1}}, "ground_state": {"method": "r²SCAN", "program": "our DFT code", "energy_above_hull_meV_per_atom": 74, "magnetic_order": "none"}, "notes_on_the_results": {"notes": ["The remaining notes are on the crystal's structure and ground state.", "The crystal's relaxation began in space group C2/m with 12 atoms in the primitive cell, and ended within 0.03 Å of the higher symmetry of space group Immm.", "Started from a learned potential's guess instead, DFT relaxes the crystal into another form, with space group C2/m and 17.24 Å³ per atom, which is 8 meV per atom lower, and which the energy above the hull doesn't count."]}, "run_times": {"this_property": ["Our DFT code, r²SCAN single point with Bader charges (12 atoms, 432 k-points): 37 s on 16 vCPUs (Intel Xeon)."]}}